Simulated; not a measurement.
{"formula": "AuCrSe4", "space_group": "P2/m", "property": "band gap and magnetic moments under pressure", "method": {"name": "r²SCAN, from cells of slightly less and more volume with the shape and atoms relaxed, at 0 K", "program": "dft", "known_error": "In our tests of r²SCAN on nine mostly stiff crystals without moments, the gap's dE/d ln V was on average 1.0 eV from the measured one and its dE/dP 7 meV per GPa, though a soft crystal's error per GPa can be many times that, and those tests say nothing of a magnet's slopes."}, "notes": ["The slopes leave out spin–orbit coupling, which can change them.", "The remaining notes are on the crystal's structure and ground state.", "r²SCAN can choose the wrong magnetic order, or give one to a crystal that really has none."], "caution": "Some of these results are doubtful; see the notes after them.", "values": {"gap_slope_with_pressure_meV_per_GPa": -58.1, "gap_slope_with_log_volume_eV": 2.36, "least_direct_gap_slope_with_log_volume_eV": 0.63, "log_moment_slope_with_log_volume": 0.31, "hydrostatic_bulk_modulus_GPa": 40.6}, "structure": {"cell": {"a": 5.088, "b": 3.716, "c": 7.206, "beta": 91.69}, "sites": [["Au", "1a", 0, 0, 0], ["Cr", "1f", 0, 0.5, 0.5], ["Se", "2m", 0.3089, 0, 0.3961], ["Se", "2n", 0.2089, 0.5, 0.8244]], "relaxed_in": "r²SCAN", "starting_structure": "a calculated one, made by putting other elements into a structure from the Materials Project or the Crystallography Open Database and relaxing it with the learned potential PET-OMat"}, "ground_state": {"method": "r²SCAN", "program": "dft", "energy_above_hull_meV_per_atom": 0, "band_gap_eV": 0.19, "band_gap_with_spin_orbit_eV": 0.18, "magnetic_order": "antiferromagnetic"}, "notes_on_the_results": {"notes": ["With 1% less and more volume (steps of 0.01 in ln V), and the shape and atoms relaxed, in the same magnetic order, the pressure changes by +0.42 and −0.40 GPa, which is a bulk modulus of 40.6 GPa. Each 1% of volume changes a by 0.39%, b by 0.15% and c by 0.46%, and the angles too.", "The r²SCAN gap changes by −24 meV when squeezed and by +23 meV when stretched, so dE/d ln V is 2.36 eV and dE/dP is −58.1 meV per GPa.", "The least direct gap changes by −6 meV when squeezed and by +7 meV when stretched, so its dE/d ln V is 0.63 eV and its dE/dP is −15.4 meV per GPa.", "The integral of the spin density's size, which is 0.65 μB per atom, changes by −0.31% when squeezed and by +0.31% when stretched, so d ln m/d ln V is 0.31.", "A slope of under 1 eV in the volume is within the method's error, so even its sign is unsure.", "The remaining notes are on the crystal's structure and ground state.", "Calculated moments can open a gap as narrow as this crystal's in one that is really a metal, as r²SCAN's do in TaSe₂, though a real gap may also be wider."]}, "run_times": {"this_property": ["r²SCAN relaxation in a fixed cell, 7 runs (12 atoms, 144 k-points, spin-polarised): from 22 s (1 step) to 93 s (4 steps) on 16 vCPUs (AMD EPYC), summing to 5.2 min.", "r²SCAN single point with band energies, 3 runs (12 atoms, 144 k-points, bands at 164 k-points, spin-polarised): 33 to 47 s each on 16 vCPUs (AMD EPYC), summing to 2.0 min.", "Together these used 1.9 vCPU-hours."]}}